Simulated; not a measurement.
{"formula": "TiO2", "space_group": "I4_1/amd", "property": "electric field gradients and quadrupole couplings", "method": {"name": "r²SCAN", "program": "dft", "known_error": "In our tests on 74 crystals, 83 quadrupole couplings of various elements lay typically 10% from the measured ones, and within 25% four times in five, though small ones can be far off."}, "notes": ["The gradients are for atoms at rest. Vzz is the tensor's principal value of largest size. A coupling is the size of eQVzz/h, for the isotope's tabulated quadrupole moment Q (Stone, IAEA, INDC(NDS)-0833, 2021).", "The remaining notes are on the crystal's structure and ground state.", "The gap in r²SCAN is typically 20 to 30% too narrow, by our tests."], "values": {"sites": {"Ti": {"Vzz_1e21_V_per_m2": 1.14, "asymmetry": 0.0, "Vzz_axis": "along c (towards a neighbouring O)", "isotope": "49Ti", "quadrupole_coupling_size_MHz": 6.8, "highest_NQR_line_MHz": 1.46}, "O": {"Vzz_1e21_V_per_m2": 1.91, "asymmetry": 0.54, "isotope": "17O", "quadrupole_coupling_size_MHz": 1.18, "highest_NQR_line_MHz": 0.338}}}, "measured": ["The measured quadrupole coupling of its Ti atoms is 4.79 MHz, for ⁴⁹Ti, at room temperature, by nuclear magnetic resonance, on a powder (Bastow, Zeitschrift für Naturforschung A, 2000).", "Measured on TiO2 (P42/mnm): field gradient asymmetry 0.19 (for Ti, at room temperature, by nuclear magnetic resonance, on a powder)."], "structure": {"origin_choice": 2, "cell": {"a": 3.778, "c": 9.584}, "sites": [["Ti", "4a", 0, 0.75, 0.125], ["O", "8e", 0, 0.25, 0.0823]], "relaxed_in": "r²SCAN", "starting_structure": "a measured one from the Crystallography Open Database"}, "ground_state": {"method": "r²SCAN", "program": "dft", "energy_above_hull_meV_per_atom": 0, "magnetic_order": "none"}, "run_times": {"this_property": ["r²SCAN single point with electric field gradients (6 atoms, 576 k-points): 5 s on 4 vCPUs (Intel Xeon)."]}}